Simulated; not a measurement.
{"series": "ZnO with n Li on cation sites and n B on cation sites, in a cell of 48 formula units, stress-free", "what_changes": "the number n", "about": "These values are gathered from the members' own records, and the series may have further members that aren't given here. A pair of members is compared in the methods that have both. The methods disagree on it if two put it in opposite orders, each by more than any stated margin, and it's otherwise too close to tell if one is within that margin. Signs are counted likewise. A percentage is null where the mean size is within the margin. Agreement between methods doesn't show that they're right.", "quantities": [{"quantity": "the rock salt phase's energy over the wurtzite phase's, in meV per formula unit", "methods_and_checks": ["DFT, from structures that the learned potential PET-MAD proposed. Each semilocal functional has its own relaxations, and any other method is a single point on those of r²SCAN+rVV10. Rock salt's cations are always quasi-random. The nearest checks against measurements follow, for r²SCAN+rVV10. The dopant's share past which rock salt is lower than wurtzite, against where it first appears in films: 33% off on 4 values (mark 25%). This missed our marks. It's 49% against 35 to 40% in AlScN, 37% against 58% in ZnMgO, and 19% against 30% in AlCrN."], "members": [{"member": "n = 0 (Zn48O48)", "r²SCAN+rVV10": 151.7, "r²SCAN": 205.9, "PBEsol": 224.2, "LDA": 216.7, "HSE06": 263.4, "RPA@r²SCAN": 161.8}, {"member": "n = 2 (Zn44Li2B2O48)", "r²SCAN+rVV10": 160.6, "r²SCAN": 203.8, "PBEsol": 223.5, "LDA": 222.4, "HSE06": 252.3}, {"member": "n = 4 (Zn40Li4B4O48)", "r²SCAN+rVV10": 137.4, "r²SCAN": 176.4, "PBEsol": 191.7, "LDA": 187.2, "HSE06": 221.1}, {"member": "n = 8 (Zn32Li8B8O48)", "note": "No value, as the rock salt phase distorted past our own limit of 0.40 Å rms."}, {"member": "n = 12 (Zn24Li12B12O48)", "note": "No value, as the rock salt phase distorted past our own limit of 0.40 Å rms."}], "agreement": {"margin": 2.0, "all methods": {"on_each_member's_sign": {"agree": 3, "disagree": 0}, "on_each_pair's_order": {"agree": 2, "disagree": 1}}, "r²SCAN against r²SCAN+rVV10": {"on_each_member's_sign": {"agree": 3, "disagree": 0}, "on_each_pair's_order": {"agree": 2, "disagree": 1}, "mean_difference": 45.5, "mean_absolute_difference_as_percent_of_the_mean_size": 30.3, "mean_absolute_difference_in_changes_between_members_as_percent_of_their_mean_size": 65.5}, "PBEsol against r²SCAN+rVV10": {"on_each_member's_sign": {"agree": 3, "disagree": 0}, "on_each_pair's_order": {"agree": 2, "disagree": 0, "too_close_to_tell": 1}, "mean_difference": 63.2, "mean_absolute_difference_as_percent_of_the_mean_size": 42.2, "mean_absolute_difference_in_changes_between_members_as_percent_of_their_mean_size": 78.4}, "LDA against r²SCAN+rVV10": {"on_each_member's_sign": {"agree": 3, "disagree": 0}, "on_each_pair's_order": {"agree": 3, "disagree": 0}, "mean_difference": 58.9, "mean_absolute_difference_as_percent_of_the_mean_size": 39.3, "mean_absolute_difference_in_changes_between_members_as_percent_of_their_mean_size": 65.5}, "HSE06 against r²SCAN+rVV10": {"on_each_member's_sign": {"agree": 3, "disagree": 0}, "on_each_pair's_order": {"agree": 2, "disagree": 1}, "mean_difference": 95.7, "mean_absolute_difference_as_percent_of_the_mean_size": 63.8, "mean_absolute_difference_in_changes_between_members_as_percent_of_their_mean_size": 120.7}}}, {"quantity": "the wurtzite phase's gap, in eV", "methods_and_checks": ["DFT, from structures that the learned potential PET-MAD proposed. Each semilocal functional has its own relaxations, and any other method is a single point on those of r²SCAN+rVV10. The gap counts a defect's level. The nearest checks against measurements follow. The HSE06 gap, against AlScN, AlBN, AlYN and ZnMgO films: 12% off on 13 values (mark 10%); the changes are 39% off; 7 of 8 go the right way. This missed our marks."], "members": [{"member": "n = 0 (Zn48O48)", "r²SCAN+rVV10": 1.21, "r²SCAN": 1.26, "PBEsol": 0.72, "LDA": 0.81, "HSE06": 2.57, "G₀W₀@r²SCAN": 3.09}, {"member": "n = 2 (Zn44Li2B2O48)", "r²SCAN+rVV10": 1.26, "r²SCAN": 1.31, "PBEsol": 0.8, "LDA": 0.88, "HSE06": 2.59}, {"member": "n = 4 (Zn40Li4B4O48)", "r²SCAN+rVV10": 1.38, "r²SCAN": 1.43, "PBEsol": 0.94, "LDA": 1.01, "HSE06": 2.68}, {"member": "n = 8 (Zn32Li8B8O48)", "r²SCAN+rVV10": 1.73, "r²SCAN": 1.76, "PBEsol": 1.26, "LDA": 1.35, "HSE06": 3.02}, {"member": "n = 12 (Zn24Li12B12O48)", "r²SCAN+rVV10": 2.36, "r²SCAN": 2.38, "PBEsol": 1.88, "LDA": 2.01, "HSE06": 3.65}], "agreement": {"margin": 0.03, "all methods": {"on_each_member's_sign": {"agree": 5, "disagree": 0}, "on_each_pair's_order": {"agree": 9, "disagree": 0, "too_close_to_tell": 1}}, "r²SCAN against r²SCAN+rVV10": {"on_each_member's_sign": {"agree": 5, "disagree": 0}, "on_each_pair's_order": {"agree": 10, "disagree": 0}, "mean_difference": 0.04, "mean_absolute_difference_as_percent_of_the_mean_size": 2.5, "mean_absolute_difference_in_changes_between_members_as_percent_of_their_mean_size": 2.9}, "PBEsol against r²SCAN+rVV10": {"on_each_member's_sign": {"agree": 5, "disagree": 0}, "on_each_pair's_order": {"agree": 10, "disagree": 0}, "mean_difference": -0.468, "mean_absolute_difference_as_percent_of_the_mean_size": 29.5, "mean_absolute_difference_in_changes_between_members_as_percent_of_their_mean_size": 4.3}, "LDA against r²SCAN+rVV10": {"on_each_member's_sign": {"agree": 5, "disagree": 0}, "on_each_pair's_order": {"agree": 10, "disagree": 0}, "mean_difference": -0.376, "mean_absolute_difference_as_percent_of_the_mean_size": 23.7, "mean_absolute_difference_in_changes_between_members_as_percent_of_their_mean_size": 4.0}, "HSE06 against r²SCAN+rVV10": {"on_each_member's_sign": {"agree": 5, "disagree": 0}, "on_each_pair's_order": {"agree": 9, "disagree": 0, "too_close_to_tell": 1}, "mean_difference": 1.31, "mean_absolute_difference_as_percent_of_the_mean_size": 82.7, "mean_absolute_difference_in_changes_between_members_as_percent_of_their_mean_size": 6.5}}}, {"quantity": "the barrier to uniform reversal by the layered hexagonal structure, in meV per formula unit", "methods_and_checks": ["DFT, from structures that the learned potential PET-MAD proposed. Each semilocal functional has its own relaxations, and any other method is a single point on those of r²SCAN+rVV10. A barrier is its top over the starting state, so it leaves out the larger climb from any lower structure on the way. Barriers have no measured values. The nearest checks against measurements follow, for r²SCAN+rVV10. The steepest slope of a uniform reversal's energy against its polarisation, in stress-free cells, against alloy films' coercive fields: 4.0 times as large on 9 values (mark 50%). This missed our marks. In clamped AlScN it's 6 times. Films switch by nuclei and moving walls. That slope's relative changes, against those of coercive fields: the changes are 39% off; 12 of 14 go the right way. This met our marks."], "members": [{"member": "n = 0 (Zn48O48)", "r²SCAN+rVV10": 107.6, "r²SCAN": 118.8, "PBEsol": 121.7, "LDA": 124.4, "HSE06": 131.2, "RPA@r²SCAN": 106.7}, {"member": "n = 2 (Zn44Li2B2O48)", "r²SCAN+rVV10": 120.7, "r²SCAN": 126.8, "PBEsol": 132.5, "LDA": 139.3, "HSE06": 136.1}, {"member": "n = 4 (Zn40Li4B4O48)", "r²SCAN+rVV10": 150.0, "r²SCAN": 157.5, "PBEsol": 159.8, "LDA": 162.8, "HSE06": 170.7}, {"member": "n = 8 (Zn32Li8B8O48)", "r²SCAN+rVV10": 156.2, "r²SCAN": 166.0, "PBEsol": 153.7, "LDA": 154.9, "HSE06": 173.9}, {"member": "n = 12 (Zn24Li12B12O48)", "note": "No value, as the reversed state had 2 of its 24 columns turn back."}], "agreement": {"margin": 2.0, "all methods": {"on_each_member's_sign": {"agree": 4, "disagree": 0}, "on_each_pair's_order": {"agree": 5, "disagree": 1}}, "r²SCAN against r²SCAN+rVV10": {"on_each_member's_sign": {"agree": 4, "disagree": 0}, "on_each_pair's_order": {"agree": 6, "disagree": 0}, "mean_difference": 8.65, "mean_absolute_difference_as_percent_of_the_mean_size": 6.5, "mean_absolute_difference_in_changes_between_members_as_percent_of_their_mean_size": 10.1}, "PBEsol against r²SCAN+rVV10": {"on_each_member's_sign": {"agree": 4, "disagree": 0}, "on_each_pair's_order": {"agree": 5, "disagree": 1}, "mean_difference": 8.3, "mean_absolute_difference_as_percent_of_the_mean_size": 7.1, "mean_absolute_difference_in_changes_between_members_as_percent_of_their_mean_size": 29.6}, "LDA against r²SCAN+rVV10": {"on_each_member's_sign": {"agree": 4, "disagree": 0}, "on_each_pair's_order": {"agree": 5, "disagree": 1}, "mean_difference": 11.7, "mean_absolute_difference_as_percent_of_the_mean_size": 9.3, "mean_absolute_difference_in_changes_between_members_as_percent_of_their_mean_size": 36.4}, "HSE06 against r²SCAN+rVV10": {"on_each_member's_sign": {"agree": 4, "disagree": 0}, "on_each_pair's_order": {"agree": 6, "disagree": 0}, "mean_difference": 19.3, "mean_absolute_difference_as_percent_of_the_mean_size": 14.5, "mean_absolute_difference_in_changes_between_members_as_percent_of_their_mean_size": 15.8}}}, {"quantity": "the barrier on the lowest free path found, in meV per formula unit", "methods_and_checks": ["DFT, from structures that the learned potential PET-MAD proposed. Each semilocal functional has its own relaxations, and any other method is a single point on those of r²SCAN+rVV10. A barrier is its top over the starting state, so it leaves out the larger climb from any lower structure on the way. On a free path the rows of atoms needn't reverse in step, so its barrier depends on the cell's size. The main method is r²SCAN+rVV10. The other methods have only the saddle that is highest in the main one. Barriers have no measured values. The nearest checks against measurements follow, for r²SCAN+rVV10. The steepest slope of a uniform reversal's energy against its polarisation, in stress-free cells, against alloy films' coercive fields: 4.0 times as large on 9 values (mark 50%). This missed our marks. In clamped AlScN it's 6 times. Films switch by nuclei and moving walls. That slope's relative changes, against those of coercive fields: the changes are 39% off; 12 of 14 go the right way. This met our marks."], "members": [{"member": "n = 0 (Zn48O48)", "r²SCAN+rVV10": 66.9, "r²SCAN": 61.9, "PBEsol": 59.8, "LDA": 67.2, "HSE06": 55.7}, {"member": "n = 2 (Zn44Li2B2O48)", "r²SCAN+rVV10": 61.5, "r²SCAN": 57.0, "PBEsol": 55.3, "LDA": 62.0, "HSE06": 51.2}, {"member": "n = 4 (Zn40Li4B4O48)", "note": "Its own record lists a doubt. In PBEsol and LDA no saddle was found near the free path's top, so it has no value there.", "r²SCAN+rVV10": 60.7, "r²SCAN": 57.8, "HSE06": 56.0}, {"member": "n = 8 (Zn32Li8B8O48)", "r²SCAN+rVV10": 67.2, "r²SCAN": 63.6, "PBEsol": 61.1, "LDA": 69.9, "HSE06": 59.7}, {"member": "n = 12 (Zn24Li12B12O48)", "note": "No value, for a reason that its own record gives."}], "agreement": {"margin": 2.0, "all methods": {"on_each_member's_sign": {"agree": 4, "disagree": 0}, "on_each_pair's_order": {"agree": 3, "disagree": 0, "too_close_to_tell": 3}}, "r²SCAN against r²SCAN+rVV10": {"on_each_member's_sign": {"agree": 4, "disagree": 0}, "on_each_pair's_order": {"agree": 4, "disagree": 0, "too_close_to_tell": 2}, "mean_difference": -4.0, "mean_absolute_difference_as_percent_of_the_mean_size": 6.2, "mean_absolute_difference_in_changes_between_members_as_percent_of_their_mean_size": 28.9}, "HSE06 against r²SCAN+rVV10": {"on_each_member's_sign": {"agree": 4, "disagree": 0}, "on_each_pair's_order": {"agree": 3, "disagree": 0, "too_close_to_tell": 3}, "mean_difference": -8.43, "mean_absolute_difference_as_percent_of_the_mean_size": 13.1, "mean_absolute_difference_in_changes_between_members_as_percent_of_their_mean_size": 89.6}, "PBEsol against r²SCAN+rVV10": {"on_each_member's_sign": {"agree": 3, "disagree": 0}, "on_each_pair's_order": {"agree": 2, "disagree": 0, "too_close_to_tell": 1}, "mean_difference": -6.47, "mean_absolute_difference_as_percent_of_the_mean_size": 9.9, "mean_absolute_difference_in_changes_between_members_as_percent_of_their_mean_size": 17.5}, "LDA against r²SCAN+rVV10": {"on_each_member's_sign": {"agree": 3, "disagree": 0}, "on_each_pair's_order": {"agree": 2, "disagree": 0, "too_close_to_tell": 1}, "mean_difference": 1.17, "mean_absolute_difference_as_percent_of_the_mean_size": 1.8, "mean_absolute_difference_in_changes_between_members_as_percent_of_their_mean_size": 42.1}}}, {"quantity": "the polarisation that reverses by the layered hexagonal structure, in μC/cm²", "methods_and_checks": ["DFT, from structures that the learned potential PET-MAD proposed. Each semilocal functional has its own relaxations, and any other method is a single point on those of r²SCAN+rVV10. The nearest checks against measurements follow, for r²SCAN+rVV10. The polarisation, against the remanent one of AlScN, AlBN, AlYN, AlGdN, GaScN and ZnMgO films: 7% off on 15 values (mark 10%); the changes are 37% off; 6 of 6 go the right way. This met our marks."], "members": [{"member": "n = 0 (Zn48O48)", "r²SCAN+rVV10": 85.4, "r²SCAN": 84.9, "PBEsol": 85.6, "LDA": 88.3}, {"member": "n = 2 (Zn44Li2B2O48)", "r²SCAN+rVV10": 87.8, "r²SCAN": 87.2, "PBEsol": 88.0, "LDA": 90.7}, {"member": "n = 4 (Zn40Li4B4O48)", "r²SCAN+rVV10": 89.3, "r²SCAN": 88.6, "PBEsol": 89.4, "LDA": 92.3}, {"member": "n = 8 (Zn32Li8B8O48)", "r²SCAN+rVV10": 89.8, "r²SCAN": 89.1, "PBEsol": 90.0, "LDA": 91.4}, {"member": "n = 12 (Zn24Li12B12O48)", "note": "No value, as the reversed state had 2 of its 24 columns turn back."}], "agreement": {"margin": 0.3, "all methods": {"on_each_member's_sign": {"agree": 4, "disagree": 0}, "on_each_pair's_order": {"agree": 5, "disagree": 1}}, "r²SCAN against r²SCAN+rVV10": {"on_each_member's_sign": {"agree": 4, "disagree": 0}, "on_each_pair's_order": {"agree": 6, "disagree": 0}, "mean_difference": -0.625, "mean_absolute_difference_as_percent_of_the_mean_size": 0.7, "mean_absolute_difference_in_changes_between_members_as_percent_of_their_mean_size": 4.8}, "PBEsol against r²SCAN+rVV10": {"on_each_member's_sign": {"agree": 4, "disagree": 0}, "on_each_pair's_order": {"agree": 6, "disagree": 0}, "mean_difference": 0.175, "mean_absolute_difference_as_percent_of_the_mean_size": 0.2, "mean_absolute_difference_in_changes_between_members_as_percent_of_their_mean_size": 2.0}, "LDA against r²SCAN+rVV10": {"on_each_member's_sign": {"agree": 4, "disagree": 0}, "on_each_pair's_order": {"agree": 5, "disagree": 1}, "mean_difference": 2.6, "mean_absolute_difference_as_percent_of_the_mean_size": 3.0, "mean_absolute_difference_in_changes_between_members_as_percent_of_their_mean_size": 28.6}}}]}